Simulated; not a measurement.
{"formula": "LiCrAs2O7", "space_group": "C2", "property": "lattice thermal conductivity", "of": {"temperature_K": 600}, "method": {"name": "the phonons' Boltzmann equation by relaxation times, with three-phonon and isotope scattering but none by spins, and wave-like tunnelling between branches, on forces from r²SCAN+U", "program": "The DFT code and phono3py 4.13, with our own scripts for the force constants", "known_error": "In our tests near 300 K, some in PBEsol, crystals that were too anharmonic for this method or had imaginary modes came out at 0.3 to 4 times the measured value."}, "notes": ["The crystal is taken as perfectly ordered, and any mixing of its elements on one kind of site, as in a solid solution, would usually lower the conductivity, and greatly if their masses differ widely.", "The forces are those of the antiferromagnetic state that was calculated, at 0 K. Heat that the spins carry is left out, and so is their scattering of phonons. That scattering would lower the lattice's part, above all where the spins are disordered. In our test at 300 K, MnF₂, MnO and MnTe, and NiO and Fe₂O₃ with a U, came out at 0.7 to 1.4 times their measured conductivities, but Cr₂O₃ at 3.4 times.", "An element's sites are numbered in the order in which the structure lists them.", "Wavevectors q are in the reciprocal axes of the conventional cell.", "The remaining notes are on the crystal's structure and ground state.", "In our tests on oxides, the gap in r²SCAN with a U missed measured ones by 0.5 eV on average, and was about as often too wide as too narrow.", "r²SCAN+U can choose the wrong magnetic order, or give one to a crystal that really has none."], "caution": "Some of these results are doubtful; see the notes after them.", "values": {"conductivity_W_per_m_K": null}, "structure": {"cell": {"a": 6.655, "b": 8.227, "c": 4.714, "beta": 103.89}, "sites": [["Li", "2a", 0, 0, 0], ["Cr", "2a", 0, 0.6269, 0], ["As", "4c", 0.2151, 0.2843, 0.4077], ["O", "2b", 0, 0.1974, 0.5], ["O", "4c", 0.1079, 0.806, 0.2727], ["O", "4c", 0.1645, 0.4677, 0.2654], ["O", "4c", 0.2491, 0.6411, 0.8302]], "relaxed_in": "r²SCAN+U (U = 1 eV on Cr)", "starting_structure": "a calculated one from the Open Quantum Materials Database"}, "ground_state": {"method": "r²SCAN+U", "program": "dft", "energy_above_hull_meV_per_atom": 0, "magnetic_order": "antiferromagnetic"}, "notes_on_the_results": {"notes": ["The conductivity isn't settled, since the fitted force constants give imaginary phonons, among them a long sound wave of 22i cm⁻¹ at q = (0, 1/6, 0) (in the Brillouin zone of C2), with 42% of its kinetic energy on O (15% on O3 and 12% on O2), 25% on As and 23% on Li, so the crystal may be unstable at 0 K in this method, though the error from the fit or the k-points can be as large in a soft mode.", "With the imaginary modes simply left out, phono3py gives 1.7 W/(m K) at 600 K, as a mean over directions, with principal values from 1.4 to 2.1. That is by relaxation times and tunnelling, and without four-phonon scattering. It may be far off, and counts as no value. In our test in DFT, five real crystals with modes of up to 110i cm⁻¹ came out at 0.3 to 1.9 times their measured conductivities.", "Its harmonic spectrum, by frozen waves, leaves it unsettled whether any mode is imaginary. The lowest came out at 12i cm⁻¹ at Γ."]}, "run_times": {"this_property": ["Drawing of randomly displaced supercells: 3 s on 4 vCPUs (AMD EPYC).", "r²SCAN+U single point, 74 runs (spin-polarised): from 10 s (88 atoms, 4 k-points) to 77 s (110 atoms, 2×2×2 k-mesh) on 16 vCPUs, summing to 37 min.", "PBEsol+U single point (22 atoms, 45 k-points, spin-polarised): 31 s on 4 vCPUs (Intel Xeon).", "PBEsol+U single point (22 atoms, 144 k-points, spin-polarised): 7 s on 16 vCPUs (AMD EPYC).", "PBEsol+U relaxation (22 atoms, 45 k-points, spin-polarised, 7 steps): 23 s on 16 vCPUs (Intel Xeon).", "PBEsol+U single point with band energies, 3 runs (22 atoms, 144 k-points, spin-polarised): from 12 s (bands at 30 k-points) to 33 s (bands at 76 k-points) on 16 vCPUs, summing to 62 s.", "PBEsol+U DFPT permittivity and Born charges with their ground state (22 atoms, 75 k-points, further k-points of its own for the field's response, spin-polarised): 21 s on 16 vCPUs (AMD EPYC).", "phono3py, harmonic phonons, after a fit of force constants to given forces (11 atoms, 770 q-points): 1.8 min on 16 vCPUs (AMD EPYC).", "phono3py, phonon Boltzmann transport by relaxation times with three-phonon scattering, after a fit of force constants to given forces (11 atoms, 770 q-points): 4.7 min on 16 vCPUs (AMD EPYC).", "Together these used 12 vCPU-hours."]}}